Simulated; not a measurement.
{"formula": "La2Cu3", "space_group": "Cmce", "property": "orbital make-up of the electronic states", "method": {"name": "r²SCAN, with Löwdin's projections of the states", "program": "our DFT code", "known_error": "In our tests on 61 crystals, our DFT code and VASP agreed within 0.05 eV on a centre and 1 point on a share nine times in ten, but another choice of orbitals often changes a share by 10 to 60% of itself, and typically moves a centre by 0.1 eV, or by 0.3 for an early metal's d and 0.7 for a metal's p."}, "notes": ["Our DFT code projects the states on free atoms' orbitals, made orthogonal by Löwdin's method, and our own script averages over energy, so counts and shares are approximate.", "A shell's centre is the mean energy of the middle 80% of its filled states, over all its element's atoms, and its marks are the means around their 10% and 90% points. Its count includes its share of the bonds, so a formally empty shell has one too.", "Energies are from the Fermi level, and states are counted down to −12 eV, or −17 for La 5d. A shell may have gaps between its marks, so its centre is a mean and needn't be a level. Weight in a distant band can pull a mark far out, and the centre too.", "Densities of states are of both spins, and are converged to about 5%, except beside narrow peaks and in dips. Those at the Fermi level are averaged over about 0.1 eV, so beside a steep edge they take in its tail.", "The rest of the states lies in shells that aren't named, such as most elements' outer s, or in no orbital, as between the atoms. Most metals' empty p shells aren't projected on, so their neighbours' counts and shares take in part of that weight.", "The d shell of La is wide enough to take in part of the neighbours' states, so its weight in the filled states and at the Fermi level can be too high.", "The f shell of La is empty in the free atom, so its count is mixed in from other states, and its weight in the filled states and at the Fermi level depends much on the projection."], "values": {"filled_shells": {"La 5d": {"electrons_per_atom": 2.5, "centre_eV": -1.88, "lower_mark_eV": -4.5, "upper_mark_eV": -0.2}, "La 4f": {"electrons_per_atom": 0.2, "centre_eV": -1.71, "lower_mark_eV": -3.8, "upper_mark_eV": -0.1}, "Cu 3d": {"electrons_per_atom": 9.7, "centre_eV": -3.16, "lower_mark_eV": -3.9, "upper_mark_eV": -2.4}}, "states_at_the_fermi_level_per_eV_per_atom": 0.7, "mean_states_per_eV_per_atom_in_ranges_from_the_fermi_level": {"−1.5 to 0 eV": 0.66, "−0.3 to 0 eV": 0.77, "0 to 0.3 eV": 0.71, "0 to 1.5 eV": 0.93}, "shares_at_the_fermi_level_percent": {"La 5d": 64, "Cu 3d": 8, "La 4f": 7, "the rest": 21}, "states_at_the_fermi_level_per_eV_per_atom_of_its_element": {"La 5d": 1.12, "La 4f": 0.12, "Cu 3d": 0.095}}, "structure": {"cell": {"a": 5.056, "b": 10.025, "c": 8.253}, "sites": [["La", "8f", 0, 0.16, 0.3979], ["Cu", "4a", 0, 0, 0], ["Cu", "8e", 0.25, 0.4086, 0.25]], "relaxed_in": "r²SCAN", "starting_structure": "a calculated one from the Alexandria database"}, "ground_state": {"method": "r²SCAN", "program": "our DFT code", "energy_above_hull_meV_per_atom": 52, "magnetic_order": "none"}, "notes_on_the_results": {"notes": ["Within 1.5 eV of the Fermi level the density of states, per eV and atom and averaged over about 0.1 eV, is highest (1.18) at +1.40 eV. Within 1.5 eV of the Fermi level it is lowest (0.30) at the lower end of that range.", "The remaining notes are on the crystal's structure and ground state.", "Another structure of this formula, one from Alexandria in space group Cmcm, lies 44 meV per atom below the crystal."]}, "run_times": {"this_property": ["Our DFT code, r²SCAN single point with density of states (10 atoms, 320 k-points, 1,800-point k-mesh for the density of states): 30 s on 16 vCPUs (AMD EPYC)."]}}